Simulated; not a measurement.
{"formula": "K2S", "space_group": "Fm-3m", "property": "the gap in a hybrid made for molecules, with unscreened exchange at long range", "method": {"name": "a long-range corrected hybrid, starting from the crystal as relaxed in r²SCAN+rVV10", "program": "dft", "settings": {"hybrid": "LC-wPBE"}, "run_in": "LC-ωPBE", "as_run": ["The DFT code calculated the crystal as relaxed in r²SCAN+rVV10, with no atom moved, in LC-ωPBE, which has no exact exchange at short range and 100% at long range, on PBE."], "in_general": "CAM-B3LYP (Yanai et al., 2004) and LC-ωPBE (Vydrov and Scuseria, 2006) lack a crystal's screening. Spin–orbit coupling and zero-point motion are left out. Allowing for those, in our tests CAM-B3LYP's gaps were 1 to 3 eV too wide in semiconductors and main-group oxides, and LC-ωPBE's 4 to 5, reaching 5 and 7 with partly filled d shells. CAM-B3LYP was within about 1 eV in alkali halides and alkaline-earth fluorides. The DFT code gives the levels and the moments. Our own scripts find the band edges, taking levels between the k-mesh's points from a like hybrid of shorter range."}, "notes": ["The DFT code calculated the crystal as relaxed in r²SCAN+rVV10, with no atom moved, in LC-ωPBE, which has no exact exchange at short range and 100% at long range, on PBE."], "structure": {"cell": {"a": 7.358}, "sites": [["K", "8c", 0.25, 0.25, 0.25], ["S", "4a", 0, 0, 0]], "relaxed_in": "r²SCAN+rVV10", "starting_structure": "a measured one from the Crystallography Open Database"}, "values": {"band_gap_by_LC-ωPBE_in_eV": 8.26}, "notes_on_the_results": {"notes": ["Band gap (LC-ωPBE): 8.26 eV, indirect, from X to Γ. The least direct gap is 8.45 eV, at Γ. r²SCAN+rVV10's own gap is 2.69 eV, and its least direct gap is 2.91 eV."]}, "run_times": {"this_calculation": ["LC-ωPBE single point (3 atoms, 5×5×5 k-mesh): 6 s on 16 vCPUs (Intel Xeon).", "The DFT code, double-range-separated hybrid single point with band energies (3 atoms, 5×5×5 k-mesh, bands at 3 k-points): 16 s on 16 vCPUs (Intel Xeon).", "Together these used 5.9 vCPU-minutes."]}}